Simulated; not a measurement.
{"formula": "Ni3P", "space_group": "Cmcm", "property": "electron–phonon coupling and superconductivity", "method": {"name": "Harmonic phonons and their coupling to the electrons by linear response in r²SCAN, without spin–orbit coupling, and then the isotropic Eliashberg equations, with an assumed μ* of 0.13, the conventional value (arXiv:cond-mat/9604124), which we take at the phonons' root mean square energy", "program": "dft", "known_error": "In our tests on 39 superconductors it gave 0.3 to 5.5 times the measured transition temperature, and typically 1.3 times, on 20 its λ was typically 1.5 times the value inferred from experiment, and a few metals that hardly superconduct, or don't, got transitions of up to 12 K."}, "notes": ["The mesh of phonons stands for a supercell 12 Å wide. The electrons' smearing of 0.4 eV, with which the phonons were calculated, can hide a weak charge-density wave. For the sums over the Fermi surface, the phonons and their coupling were interpolated onto a much denser mesh.", "With an eighth of the points on the mesh for the Fermi surface, λ comes out within 1%. The full mesh's density of states is within 3% of the converged one. The phonons' own mesh wasn't refined. At q = (0, 0, 0.5), q = (0, 1, 0.5) and q = (0.5, 0.5, 0) in the reciprocal axes of the cell that is given, where a distortion would double the primitive cell, the phonons are merely interpolated, so an instability there could be missed.", "A transition temperature of zero means that none was found down to 0.1 K."], "caution": "The crystal's structure or ground state is in some doubt; see the notes after the results.", "structure": {"cell": {"a": 3.353, "b": 7.785, "c": 6.58}, "sites": [["Ni", "4c", 0, 0.0567, 0.25], ["Ni", "8f", 0, 0.3563, 0.0588], ["P", "4c", 0, 0.7593, 0.25]], "relaxed_in": "r²SCAN", "starting_structure": "a calculated one from the Alexandria database"}, "values": {"electron_phonon_coupling_lambda": 0.17, "lambda_by_the_element_that_moves": {"Ni": 0.14, "P": 0.03}, "three_lowest_branches_share_of_lambda_percent": 29, "most_strongly_coupled_share_of_the_zone_that_gives_half_of_lambda_percent": 43, "superconducting_temperature_K": 0.0, "superconducting_temperature_at_other_mu_star_K": {"0.10": 0, "0.16": 0}, "superconducting_temperature_anisotropic_K": 0.0, "sommerfeld_coefficient_with_phonon_enhancement_mJ_per_K2_per_mol_of_formula_units": 4.3, "states_of_both_spins_at_fermi_level_per_eV_per_atom": 0.39, "plasma_energy_eV": 4.1, "root_mean_square_fermi_speed_1e6_m_per_s": 0.42, "coupling_weighted_logarithmic_mean_phonon_energy_meV": 21, "coupling_weighted_root_mean_square_phonon_energy_meV": 26, "lambda_times_mean_square_phonon_energy_meV2": 110, "phonon_energy_below_which_half_of_lambda_lies_meV": 20, "highest_phonon_energy_meV": 56}, "measured": ["Measured on Ni3P (I-4): Sommerfeld coefficient 1.44 mJ/(K²·mol of atoms) (single crystal)."], "ground_state": {"method": "r²SCAN", "program": "dft", "energy_above_hull_meV_per_atom": 7, "magnetic_order": "none"}, "notes_on_the_results": {"notes": ["The remaining notes are on the crystal's structure and ground state.", "The crystal lies 7 meV per atom above another structure of this formula, a measured one (COD 9011823) in space group I-4."]}, "run_times": {"this_property": ["r²SCAN single point, 2 runs (8 atoms): 6 s (120 k-points) and 17 s (1,024 k-points) on 4 vCPUs (AMD EPYC).", "r²SCAN relaxation (8 atoms, 480 k-points, 3 steps): 9 s on 16 vCPUs (AMD EPYC).", "r²SCAN DFPT electron–phonon coupling with its ground state, Boltzmann resistivity and Eliashberg equations (8 atoms, 648 k-points, 24-point q-mesh, 12,288-point fine k- and q-mesh): 5.9 h on 60 vCPUs (Intel Xeon).", "Together these used 356 vCPU-hours."]}}